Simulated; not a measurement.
{"formula": "Y2Au4In3", "space_group": "P-3m1", "property": "Bader charges", "method": {"name": "r²SCAN, with Bader's analysis of the density", "program": "our DFT code", "known_error": "In our tests on over 100 crystals, our DFT code's and VASP's mean charges of an element differed by 0.01 e in the median, and by about 0.3 e at most, in perchlorates, where our DFT code's match a calculation with all the electrons."}, "notes": ["Sites are numbered by element in the order of the structure's list, and are given only where an element's atoms differ by 0.05 e or more.", "A Bader charge is not an oxidation state: in a salt it's usually smaller, and in an alloy it also counts how the atoms share the space.", "Our own script averages the atoms' charges, and gives any maximum of the density on a bond between two like atoms of a non-metal or metalloid to those atoms.", "Electrons between the atoms, as in an electride, count as an atom's unless the density has a maximum there.", "The values leave out spin–orbit coupling."], "values": {"mean_charges_e": {"Y": 1.76, "Au": -1.07, "In": 0.26}, "charges_of_unlike_sites_e": {"In1": 0.49, "In2": 0.15}, "mean_basin_volumes_Å3": {"Y": 15.0, "Au": 25.4, "In": 21.1}}, "structure": {"cell": {"a": 4.872, "c": 9.486}, "sites": [["Y", "2d", "1/3", "2/3", 0.2166], ["Au", "2c", 0, 0, 0.3389], ["Au", "2d", "1/3", "2/3", 0.9053], ["In", "1a", 0, 0, 0], ["In", "2d", "1/3", "2/3", 0.5817]], "relaxed_in": "r²SCAN", "starting_structure": "a calculated one from the Alexandria database"}, "ground_state": {"method": "r²SCAN", "program": "our DFT code", "energy_above_hull_meV_per_atom": 74, "magnetic_order": "none"}, "run_times": {"this_property": ["Our DFT code, r²SCAN single point with Bader charges (9 atoms, 576 k-points): 46 s on 4 vCPUs (Intel Xeon)."]}}